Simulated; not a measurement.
{"formula": "LaY6Pd3", "space_group": "Cmc2_1", "property": "relaxed structure and formation energy", "method": {"name": "r²SCAN", "program": "dft", "known_error": "On alloys and other crystals with few anions or none in our tests, it missed measured formation enthalpies by 0.05 eV per atom and volumes by 1.5% on average. Its competing phases and elements may have used any of our builds. Put on one zero, their energies agreed within 0.13 meV per atom in nine of ten, but about one magnetic run in fifty ended in another state."}, "notes": ["A learned potential took the relaxation's first steps, and DFT finished it. No distortion of lower symmetry was looked for, except any that an order of spins or orbitals brings, so the crystal may be unstable against one.", "The hull is built from a list of measured and predicted phases of these elements, in the same method. Most of those were relaxed by a learned potential and then loosely by DFT, which in a few left the potential's cell as it was.", "In our tests the cohesive energies of 22 transition metals missed by 0.4 eV per atom on average, and a compound carries its elements' errors in proportion.", "The states at the Fermi level are averaged over about 0.1 eV.", "A label such as Y1 counts that element's sites, in the structure's order.", "The formation energy is relative to double hcp La, hcp Y (ferromagnetic in r²SCAN, unlike the real metal; the moments lower that metal by about 40 meV per Y atom) and fcc Pd (ferromagnetic in r²SCAN, unlike the real metal; the moments lower that metal by about 10 meV per Pd atom).", "Our list of phases has no other structure of this formula, so none was compared."], "structure": {"cell": {"a": 11.354, "b": 13.308, "c": 7.335}, "sites": [["La", "4a", 0, 0.1856, 0], ["Y", "4a", 0, 0.2703, 0.4604], ["Y", "4a", 0, 0.4718, 0.1165], ["Y", "8b", 0.1714, 0.0411, 0.6194], ["Y", "8b", 0.2217, 0.311, 0.7706], ["Pd", "4a", 0, 0.0755, 0.3271], ["Pd", "8b", 0.1914, 0.3949, 0.4049]], "relaxed_in": "r²SCAN", "before_relaxation": {"source": "a calculated one from the Alexandria database", "space_group": "Cmc2_1", "cell": {"a": 11.51, "b": 13.261, "c": 7.303}, "sites": [["La", "4a", 0, 0.1828, 0], ["Y", "4a", 0, 0.2671, 0.4752], ["Y", "4a", 0, 0.47, 0.1234], ["Y", "8b", 0.1727, 0.0415, 0.6253], ["Y", "8b", 0.2253, 0.3088, 0.7783], ["Pd", "4a", 0, 0.0715, 0.3335], ["Pd", "8b", 0.1869, 0.3977, 0.4128]]}}, "values": {"formation_energy_eV_per_atom": -0.512, "energy_above_hull_meV_per_atom": 53, "cohesive_energy_eV_per_atom": 4.61, "band_gap_eV": 0.0, "states_at_fermi_level_per_eV_per_atom": 0.76, "unenhanced_sommerfeld_coefficient_mJ_per_K2_per_mol_of_atoms": 1.79, "density_g_per_cm3": 5.94, "volume_Å3_per_atom": 27.71, "magnetic_order": "none", "dimensions_of_bonding": 3, "is_polar": true, "nearest_neighbours_Å": {"Y–Pd": 2.74, "La–Pd": 2.81}, "neighbours": {"La": "1 Pd at 2.81 Å and 10 Y at 3.46 to 3.91 Å [3 more Pd at 3.70 to 3.73 Å]", "Y1": "3 Pd (2 at 2.76 and 1 at 2.77 Å), 6 Y (2 at 3.44, 3 at 3.62 and 1 at 3.68 Å) and 1 La at 3.56 Å", "Y2": "4 Pd (2 at 3.20 and 2 at 3.21 Å), 8 Y at 3.62 to 4.00 Å and 1 La at 3.90 Å", "Y3": "4 Pd at 2.74 to 2.95 Å, 8 Y at 3.45 to 3.89 Å and 1 La at 3.70 Å", "Y4": "3 Pd (1 at 2.93, 1 at 3.07 and 1 at 3.53 Å), 9 Y at 3.44 to 4.17 Å and 2 La at 3.46 and 3.73 Å [1 more Pd at 4.05 Å]", "Pd1": "7 Y (5 at 2.77 to 2.93 and 2 at 3.53 Å) and 1 La at 2.81 Å", "Pd2": "7 Y at 2.74 to 3.21 Å"}, "lowest_mixture_of_other_formulas": [{"formula": "Y3Pd", "space_group": "Pnma", "share_of_atoms": 0.6, "formation_energy_eV_per_atom": -0.481, "structure_is_from": "the Materials Project"}, {"formula": "YPd", "space_group": "Cmcm", "share_of_atoms": 0.3, "formation_energy_eV_per_atom": -0.921, "structure_is_from": "the Materials Project"}, {"formula": "La", "share_of_atoms": 0.1}], "energy_above_that_mixture_meV_per_atom": 53}, "notes_on_the_results": {"notes": ["No lower state came from starting with parallel or opposed spins. The first, coarse run had moments, which died in the relaxation."]}, "run_times": {"relaxation_and_ground_state": ["The learned potential PET-MAD, first guess at the structure, which DFT may not use (20 atoms): 13 s on 4 vCPUs (Intel Xeon).", "r²SCAN single point (20 atoms, 16 k-points, spin-polarised): 2.4 min on 4 vCPUs (Intel Xeon).", "r²SCAN single point, 12 runs: from 16 s (20 atoms, 96 k-points, light settings) to 5.3 min (20 atoms, 90 k-points, spin-polarised, light settings) on 16 vCPUs (Intel Xeon), summing to 20 min.", "r²SCAN relaxation, 2 runs (20 atoms, 105 k-points, spin-polarised, 7 steps): 3.4 to 4.0 min each on 16 vCPUs (Intel Xeon).", "r²SCAN single point with band energies (20 atoms, 90 k-points, bands at 91 k-points): 49 s on 16 vCPUs (Intel Xeon).", "Together these used 7.8 vCPU-hours."]}}